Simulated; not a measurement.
{"material": "amorphous C₅₀Si₅₀ at 2.487 g/cm³", "family": "covalent amorphous films", "design": {"base": "Si", "second": "C", "second_percent": 50, "third": null, "third_percent": 0, "fourth": null, "fourth_percent": 0, "packing": 96}, "nominal_atomic_percent": {"C": 50.0, "Si": 50.0}, "method": "One cell of this glass, which learned potentials quenched from the melt and DFT then relaxed. One cell's values scatter about the glass's. Springs hindered gas molecules from forming while it was hot, and where there is Si they also hinder any O from bonding to C or H. The density is an input. So fast a quench leaves far more dangling bonds than a real film has, and the composition may really crystallise or unmix. VASP then calculated the cells in r²SCAN+rVV10 at one k-point, without spin. A cell counts as relaxed if no force is over 0.15 eV/Å. A learned potential proposes how the ions follow a strain or a field, and directions in which it slides are pinned. That can leave one cell's modulus a fifth too high. The moduli are Voigt's averages, an upper bound. Neighbours are counted within 0.4 Å of the sum of their covalent radii but not across four-membered rings, and their means are over the atoms other than hydrogen. The mean bond length averages each kind of bond's median, and leaves out bonds to hydrogen. The formation energy is from the elements' crystals and molecules, whose runs had their own cutoff and k-meshes, with no correction. The electrons' responses are plain r²SCAN's. The spectrum is of independent electrons on a finer mesh, with the empty bands raised by HSE06's shift. The index is at 633 nm, from ε∞ in a finite field, with that spectrum's dispersion. A defect's absorption can pull a cell's index below √ε∞.", "check_against_measurements": {"summary": "Against measurements on deposited films, at their measured densities, this method's mean error, and its root-mean-square error in a change, were: Young's modulus 15% high and 31% (9 cases, and 4 with no value); index 31% high and 76% (10 cases, and 7 with no value); dielectric constant κ 4% low and 23% (13 cases, and 1 with no value). Over amorphous materials of all sorts, they were 1% high and 2% for 50 bond lengths, and 1% high and 13% for 53 coordination numbers. The index did no better than predicting no change. No formation energy or thermal conductivity was compared.", "properties": {"Young's modulus": {"bar": "missed, with an error in a change of 31%, against a bar of 22% and 143% for predicting no change", "least_change_taken_as_resolved": "37%"}, "dielectric constant κ": {"bar": "missed, with an error in a change of 23%, against a bar of 15% and 40% for predicting no change", "least_change_taken_as_resolved": "27%"}, "mean bond length": {"bar": "missed, with an error in a change of 2.7% among films, against a bar of 2% and 22% for predicting no change", "least_change_taken_as_resolved": "4%"}, "mean coordination number": {"bar": "missed, with an error in a change of 13% (15% among films), against a bar of 10% and 69% for predicting no change", "least_change_taken_as_resolved": "17%"}}, "failed": {"refractive index": "an error in a change of 76%, against a bar of 3.5% and 18% for predicting no change"}}, "atoms_in_the_cell": {"C": 50, "Si": 50}, "density_g_per_cm3": 2.487, "youngs_modulus_gpa": 201.612, "mean_coordination": 3.82, "mean_bond_length_angstrom": 1.911, "formation_energy_ev_per_atom": 0.282, "pressure_gpa": -7.399, "bulk_modulus_gpa": 89.471, "shear_modulus_gpa": 89.65, "hse06_gap_between_levels_at_gamma_ev": 0.496, "failures": ["It gave no response to a field. Its gap in r²SCAN is under 0.25 eV, which is too narrow for a finite field."], "structure_from_the_learned_potential": {"cubic_cell_side_angstrom": 11.021, "positions_angstrom": {"C": [[1.47, 9.048, 11.019], [5.962, 8.685, 1.944], [3.307, 6.652, 3.166], [7.16, 9.727, 10.081], [4.179, 8.984, 4.64], [2.802, 9.649, 2.286], [6.898, 3.969, 0.332], [8.08, 0.632, 1.356], [6.952, 8.222, 4.743], [6.597, 10.567, 6.685], [6.808, 0.096, 3.997], [10.013, 7.781, 10.782], [5.593, 8.207, 7.877], [9.445, 10.272, 5.465], [10.674, 2.151, 0.511], [10.508, 6.115, 8.15], [7.34, 6.293, 7.212], [8.634, 8.616, 8.06], [10.715, 4.128, 5.783], [0.394, 7.551, 2.748], [2.347, 4.496, 7.492], [0.33, 4.492, 2.577], [1.278, 9.715, 5.042], [8.237, 3.935, 8.233], [9.885, 7.67, 5.642], [3.284, 0.965, 4.243], [10.502, 10.27, 2.547], [2.76, 7.186, 8.515], [10.09, 10.81, 10.361], [2.518, 3.788, 4.543], [9.385, 4.824, 10.895], [8.521, 3.417, 3.433], [3.905, 3.853, 4.015], [6.417, 1.612, 3.717], [0.181, 1.66, 4.637], [1.033, 4.739, 10.435], [4.04, 4.884, 0.78], [8.593, 1.884, 6.146], [8.262, 6.514, 2.15], [6.309, 3.772, 5.888], [1.646, 6.764, 5.724], [6.03, 5.55, 3.349], [4.586, 6.21, 6.046], [9.162, 9.256, 2.718], [4.195, 8.805, 10.429], [5.29, 5.074, 8.783], [10.954, 2.686, 8.237], [8.312, 1.697, 9.558], [0.483, 9.027, 7.953], [7.051, 7.052, 10.395]], "Si": [[8.179, 0.149, 10.538], [1.94, 2.096, 4.49], [1.018, 9.127, 1.916], [9.715, 7.673, 1.825], [5.218, 4.836, 4.973], [6.93, 9.503, 8.105], [8.42, 8.284, 9.891], [0.477, 7.804, 4.724], [10.094, 0.537, 1.149], [7.466, 10.226, 2.462], [0.004, 9.254, 9.951], [10.412, 3.65, 3.908], [6.31, 6.687, 8.766], [5.27, 4.488, 10.626], [7.698, 4.966, 2.912], [4.158, 8.441, 2.801], [3.894, 8.698, 8.406], [6.131, 7.306, 6.268], [10.906, 3.918, 0.82], [7.522, 2.208, 2.196], [3.747, 5.642, 7.78], [2.383, 5.589, 0.394], [7.996, 2.182, 7.85], [9.95, 9.2, 6.916], [9.981, 4.393, 7.559], [7.837, 5.697, 0.438], [1.85, 9.811, 6.953], [5.874, 9.81, 5.107], [10.507, 2.317, 6.249], [3.388, 7.18, 5.011], [5.985, 8.588, 0.04], [7.927, 0.204, 5.66], [1.551, 4.787, 5.829], [9.046, 6.969, 7.181], [7.436, 2.791, 4.938], [1.312, 3.856, 8.769], [10.517, 5.999, 10.041], [10.301, 1.631, 9.804], [6.731, 7.332, 3.05], [4.323, 5.176, 2.584], [4.615, 2.087, 3.952], [6.74, 4.591, 7.426], [8.781, 8.726, 4.602], [2.88, 10.214, 4.131], [10.87, 10.841, 4.392], [1.451, 6.035, 2.445], [2.667, 7.604, 10.376], [1.115, 7.158, 7.577], [8.245, 3.536, 10.091], [3.047, 9.848, 0.459]]}}, "structure_relaxed_by_dft": {"cubic_cell_side_angstrom": 11.021, "positions_angstrom": {"C": [[1.476, 9.039, 11.002], [5.949, 8.676, 1.949], [3.298, 6.653, 3.178], [7.152, 9.718, 10.078], [4.167, 8.97, 4.647], [2.79, 9.66, 2.286], [6.909, 3.927, 0.385], [8.074, 0.641, 1.348], [6.946, 8.21, 4.74], [6.575, 10.578, 6.684], [6.806, 0.107, 4.003], [10.018, 7.763, 10.782], [5.586, 8.194, 7.9], [9.43, 10.264, 5.449], [10.745, 2.117, 0.49], [10.509, 6.128, 8.141], [7.347, 6.287, 7.22], [8.632, 8.615, 8.06], [10.714, 4.133, 5.774], [0.386, 7.535, 2.743], [2.378, 4.468, 7.467], [0.408, 4.444, 2.585], [1.239, 9.699, 5.012], [8.271, 3.953, 8.235], [9.882, 7.658, 5.638], [3.248, 0.959, 4.215], [10.488, 10.254, 2.528], [2.766, 7.164, 8.504], [10.064, 10.8, 10.343], [2.508, 3.809, 4.542], [9.396, 4.809, 10.902], [8.53, 3.411, 3.432], [3.89, 3.848, 4.036], [6.4, 1.626, 3.702], [0.145, 1.67, 4.596], [1.049, 4.739, 10.417], [4.043, 4.88, 0.813], [8.609, 1.879, 6.15], [8.26, 6.507, 2.168], [6.3, 3.737, 5.918], [1.64, 6.771, 5.726], [6.032, 5.547, 3.38], [4.587, 6.206, 6.064], [9.157, 9.253, 2.692], [4.203, 8.826, 10.424], [5.31, 5.058, 8.811], [10.953, 2.684, 8.218], [8.287, 1.707, 9.573], [0.488, 9.019, 7.97], [7.057, 7.041, 10.425]], "Si": [[8.167, 0.142, 10.528], [1.906, 2.084, 4.459], [1.017, 9.104, 1.905], [9.718, 7.668, 1.804], [5.222, 4.832, 5.004], [6.923, 9.485, 8.09], [8.423, 8.283, 9.89], [0.492, 7.845, 4.728], [10.09, 0.528, 1.141], [7.462, 10.227, 2.454], [0.004, 9.249, 9.924], [10.421, 3.612, 3.91], [6.315, 6.684, 8.781], [5.295, 4.493, 10.659], [7.705, 4.962, 2.948], [4.145, 8.426, 2.802], [3.862, 8.759, 8.36], [6.131, 7.308, 6.288], [10.959, 3.892, 0.804], [7.478, 2.235, 2.147], [3.762, 5.649, 7.79], [2.395, 5.602, 0.386], [8.082, 2.2, 7.859], [9.971, 9.188, 6.904], [9.993, 4.416, 7.55], [7.845, 5.681, 0.464], [1.764, 10.164, 7.071], [5.871, 9.805, 5.107], [10.537, 2.311, 6.252], [3.389, 7.181, 5.033], [5.986, 8.578, 0.039], [7.917, 0.204, 5.661], [1.533, 4.82, 5.83], [9.043, 6.968, 7.176], [7.446, 2.786, 4.941], [1.319, 3.849, 8.746], [10.51, 5.996, 10.031], [10.329, 1.604, 9.786], [6.73, 7.326, 3.048], [4.331, 5.186, 2.618], [4.597, 2.064, 3.937], [6.751, 4.586, 7.438], [8.779, 8.712, 4.602], [2.844, 10.188, 4.142], [10.856, 10.823, 4.373], [1.463, 6.043, 2.452], [2.682, 7.617, 10.333], [1.114, 7.216, 7.574], [8.241, 3.54, 10.094], [3.05, 9.833, 0.459]]}}, "run_times": ["melt and quenches on learned NEPs in LAMMPS, and an anneal on PET-MAD-S 1.6, 6 runs (100 atoms): 4,164 to 5,352 s each on 4 vCPUs (AMD EPYC).", "r²SCAN+rVV10 relaxation in VASP, 6 runs (100 atoms): 323 to 909 s each on 16 vCPUs (AMD EPYC, Intel Xeon).", "r²SCAN response to a field in VASP, 3 runs (100 atoms): 794 to 1,413 s each on 16 vCPUs (AMD EPYC, Intel Xeon).", "r²SCAN+rVV10 force constants in VASP, 2 runs (100 atoms): 594 to 780 s each on 16 vCPUs (AMD EPYC).", "r²SCAN+rVV10 elastic constants in VASP, 6 runs (100 atoms): 585 to 999 s each on 16 vCPUs (AMD EPYC, Intel Xeon).", "HSE06 levels in VASP, 4 runs (100 atoms): 76 to 119 s each on 16 vCPUs (AMD EPYC, Intel Xeon).", "r²SCAN optical spectrum in VASP, 4 runs (100 atoms): 270 to 477 s each on 16 vCPUs (AMD EPYC, Intel Xeon).", "r²SCAN+rVV10 force constants in VASP, with no result: 424 s on 16 vCPUs (AMD EPYC).", "r²SCAN response to a field in VASP, with no result: 47 s on 16 vCPUs (Intel Xeon)."]}